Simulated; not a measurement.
{"formula": "Ca2ZnWN4", "space_group": "Pmn2_1", "property": "Raman spectrum", "method": {"name": "harmonic modes at Γ, from force constants, Born charges and Raman tensors by perturbation theory in r²SCAN, with Placzek's formula for a powder's areas at 532 nm and 300 K, off resonance", "program": "The DFT code, with our own scripts for the modes, their symmetries and their areas", "known_error": "In our tests on 40 insulators, half of 110 measured Raman lines were met within 1.4%, and nine in ten within 7%; the line of largest area was the one that is measured strongest in 8 of 10 crystals (whose spectra we took from memory), and no efficiency was set against a measured one."}, "notes": ["Strongest means of largest area. Widths aren't calculated, and a narrow line may stand taller.", "Only a few kinds of bond are examined in naming a mode's motion, so it may also stretch others.", "Stability away from Γ wasn't calculated.", "The values leave out spin–orbit coupling.", "The remaining notes are on the crystal's structure and ground state.", "The gap in r²SCAN is typically 20 to 30% too narrow, by our tests."], "caution": "Some of these results are doubtful; see the notes after them.", "values": {"lines_allowed_by_symmetry": 45, "strongest_line_cm-1": 907, "strongest_line_percent_of_area": 24, "strongest_line_efficiency_1e-9_per_cm_per_sr": 270, "total_efficiency_1e-9_per_cm_per_sr": 1100, "lines": [{"frequency_cm-1": 93, "symmetry": "A2", "area_percent_of_strongest": 37, "kinetic_energy_and_motion": "W 40%, Zn 36%"}, {"frequency_cm-1": 106, "symmetry": "A1", "area_percent_of_strongest": 5, "kinetic_energy_and_motion": "W 53%, Ca 23%, N 16%"}, {"frequency_cm-1": 120, "symmetry": "B2", "area_percent_of_strongest": "<1", "kinetic_energy_and_motion": "W 72%"}, {"frequency_cm-1": 124, "symmetry": "A1", "area_percent_of_strongest": 13, "kinetic_energy_and_motion": "Zn 72%, W 17%"}, {"frequency_cm-1": 126, "symmetry": "A2", "area_percent_of_strongest": "<1", "kinetic_energy_and_motion": "Ca 61%, Zn 23%, N 16%"}, {"frequency_cm-1": 132, "symmetry": "B1", "area_percent_of_strongest": 2, "kinetic_energy_and_motion": "Zn 75%"}, {"frequency_cm-1": 137, "symmetry": "A2", "area_percent_of_strongest": 1, "kinetic_energy_and_motion": "Zn 36%, W 31%, Ca 26%"}, {"frequency_cm-1": 151, "symmetry": "B2", "area_percent_of_strongest": "<1", "kinetic_energy_and_motion": "Zn 70%, Ca 17%"}, {"frequency_cm-1": 165, "symmetry": "B1", "area_percent_of_strongest": 4, "kinetic_energy_and_motion": "Ca 79%"}, {"frequency_cm-1": 170, "symmetry": "A2", "area_percent_of_strongest": "<1", "kinetic_energy_and_motion": "Ca 82%"}, {"frequency_cm-1": 179, "symmetry": "B2", "area_percent_of_strongest": "<1", "kinetic_energy_and_motion": "Zn 74%"}, {"frequency_cm-1": 189, "symmetry": "A1", "area_percent_of_strongest": 3, "kinetic_energy_and_motion": "Zn 76%"}, {"frequency_cm-1": 199, "symmetry": "B1", "area_percent_of_strongest": 5, "kinetic_energy_and_motion": "Ca 67%, W 23%"}, {"frequency_cm-1": 201, "symmetry": "A1", "area_percent_of_strongest": 8, "kinetic_energy_and_motion": "Ca 72%, W 24%"}, {"frequency_cm-1": 213, "symmetry": "B1", "area_percent_of_strongest": 2, "kinetic_energy_and_motion": "Ca 86%"}, {"frequency_cm-1": 224, "symmetry": "B2", "area_percent_of_strongest": 2, "kinetic_energy_and_motion": "Ca 69%, W 20%"}, {"frequency_cm-1": 237, "symmetry": "A2", "area_percent_of_strongest": 3, "kinetic_energy_and_motion": "Ca 84%"}, {"frequency_cm-1": 259, "symmetry": "A1", "area_percent_of_strongest": 19, "kinetic_energy_and_motion": "Ca 58%, Zn 17%, N 15%"}, {"frequency_cm-1": 269, "symmetry": "B2", "area_percent_of_strongest": 4, "kinetic_energy_and_motion": "Ca 71%"}, {"frequency_cm-1": 282, "symmetry": "B2", "area_percent_of_strongest": 1, "kinetic_energy_and_motion": "Ca 74%"}, {"frequency_cm-1": 289, "symmetry": "A1", "area_percent_of_strongest": 2, "kinetic_energy_and_motion": "Ca 85%"}, {"frequency_cm-1": 311, "symmetry": "A2", "area_percent_of_strongest": 1, "kinetic_energy_and_motion": "N 89%"}, {"frequency_cm-1": 340, "symmetry": "B1", "area_percent_of_strongest": 8, "kinetic_energy_and_motion": "N 91%"}, {"frequency_cm-1": 358, "symmetry": "A1", "area_percent_of_strongest": 34, "kinetic_energy_and_motion": "N 78%, Ca 15%"}, {"frequency_cm-1": 360, "symmetry": "B2", "area_percent_of_strongest": 3, "kinetic_energy_and_motion": "N 81%"}, {"frequency_cm-1": 366, "symmetry": "A2", "area_percent_of_strongest": 4, "kinetic_energy_and_motion": "N 90%"}, {"frequency_cm-1": 380, "symmetry": "B1", "area_percent_of_strongest": 13, "kinetic_energy_and_motion": "N 90%"}, {"frequency_cm-1": 399, "symmetry": "A1", "area_percent_of_strongest": 11, "kinetic_energy_and_motion": "N 89%"}, {"frequency_cm-1": 430, "symmetry": "B2", "area_percent_of_strongest": "<1", "kinetic_energy_and_motion": "N 90%"}, {"frequency_cm-1": 456, "symmetry": "A2", "area_percent_of_strongest": 32, "kinetic_energy_and_motion": "N 88%"}, {"frequency_cm-1": 461, "symmetry": "B2", "area_percent_of_strongest": "<1", "kinetic_energy_and_motion": "N 86%"}, {"frequency_cm-1": 463, "symmetry": "B1", "area_percent_of_strongest": 2, "kinetic_energy_and_motion": "N 86%"}, {"frequency_cm-1": 482, "symmetry": "A1", "area_percent_of_strongest": 10, "kinetic_energy_and_motion": "N 94%"}, {"frequency_cm-1": 483, "symmetry": "B1", "area_percent_of_strongest": 50, "kinetic_energy_and_motion": "N 94%"}, {"frequency_cm-1": 496, "symmetry": "A2", "area_percent_of_strongest": "<1", "kinetic_energy_and_motion": "N 94%"}, {"frequency_cm-1": 497, "symmetry": "A1", "area_percent_of_strongest": 8, "kinetic_energy_and_motion": "N 92%"}, {"frequency_cm-1": 515, "symmetry": "B2", "area_percent_of_strongest": 10, "kinetic_energy_and_motion": "N 96%"}, {"frequency_cm-1": 643, "symmetry": "B1", "area_percent_of_strongest": "<1", "kinetic_energy_and_motion": "N 89%; stretches W–N"}, {"frequency_cm-1": 689, "symmetry": "A2", "area_percent_of_strongest": "<1", "kinetic_energy_and_motion": "N 90%; stretches W–N"}, {"frequency_cm-1": 712, "symmetry": "A1", "area_percent_of_strongest": 3, "kinetic_energy_and_motion": "N 91%; stretches W–N"}, {"frequency_cm-1": 757, "symmetry": "A1", "area_percent_of_strongest": 1, "kinetic_energy_and_motion": "N 92%; stretches W–N"}, {"frequency_cm-1": 759, "symmetry": "B2", "area_percent_of_strongest": "<1", "kinetic_energy_and_motion": "N 93%; stretches W–N"}, {"frequency_cm-1": 773, "symmetry": "B2", "area_percent_of_strongest": "<1", "kinetic_energy_and_motion": "N 92%; stretches W–N"}, {"frequency_cm-1": 907, "symmetry": "A1", "area_percent_of_strongest": 100, "kinetic_energy_and_motion": "N 99%; stretches W–N"}, {"frequency_cm-1": 915, "symmetry": "B2", "area_percent_of_strongest": 3, "kinetic_energy_and_motion": "N 99%; stretches W–N"}], "optical_modes_by_where_symmetry_allows_them": {"Raman": "10A2", "Raman and infrared": "13A1 + 9B1 + 13B2"}, "mean_electronic_permittivity": 5.24}, "structure": {"cell": {"a": 6.98, "b": 6.327, "c": 5.475}, "sites": [["Ca", "4b", 0.2477, 0.1827, 0], ["Zn", "2a", 0, 0.3376, 0.4849], ["W", "2a", 0, 0.6608, 0.9805], ["N", "2a", 0, 0.3963, 0.1231], ["N", "2a", 0, 0.6231, 0.6468], ["N", "4b", 0.2292, 0.8104, 0.0544]], "relaxed_in": "r²SCAN", "starting_structure": "a calculated one from the Alexandria database"}, "ground_state": {"method": "r²SCAN", "program": "dft", "energy_above_hull_meV_per_atom": 58, "magnetic_order": "none"}, "notes_on_the_results": {"notes": ["In the vibration at 907 cm⁻¹, with the largest move of an atom taken as 0.1 Å, the first-order changes of length include +0.06 to +0.10 Å for W–N (1.84 to 1.90 Å long, and changing most at 1.85), −0.06 to −0.03 Å for Zn–N (2.01 to 2.14 Å long, and changing most at 2.02) and −0.04 to −0.02 Å for Ca–N (2.29 to 2.45 Å long, and changing most at 2.30).", "For the three strongest lines, the sites with at least 15% of the kinetic energy are: N1 (37%), N2 (34%) and N3 (28%) in the A1 line at 907 cm⁻¹; N2 (51%) and N1 (33%) in the B1 line at 483 cm⁻¹; W (40%) and Zn (36%) in the A2 line at 93 cm⁻¹. An element's sites are numbered in the structure's order.", "With a least direct gap of only 2.76 eV in r²SCAN, the Raman strengths are rough, and in our test a gap of 1.2 eV gave ZnO the wrong strongest line. They grow fast as a gap narrows, so any error in the gap shows in them, and a laser of 2.33 eV that is near the real gap, or above it, gives other strengths, by resonance.", "Polar modes are given at their transverse frequencies, with only the Raman area that is scattered within about 15 cm⁻¹ of those. Their longitudinal and oblique waves scatter at other frequencies, up to 925 cm⁻¹, and are left out of the lines, the total and the shares.", "The remaining notes are on the crystal's structure and ground state.", "In a separate calculation of its elastic constants at 0 K, a strain lowered the structure's energy, so it came out mechanically unstable. These values are for it undistorted.", "The crystal lies 58 meV per atom above another structure of this formula, one from our own calculations in space group P2_1/m."]}, "run_times": {"this_property": ["r²SCAN DFPT Γ-point phonons, permittivity and Born charges with their ground state (16 atoms, 72 k-points, further k-points of its own for the field's response): 29 s on 16 vCPUs (AMD EPYC).", "r²SCAN DFPT Raman tensors and χ⁽²⁾ with their ground state (16 atoms, 80 k-points, further k-points of its own for the field's response): 1.9 min on 16 vCPUs (AMD EPYC).", "Together these used 38 vCPU-minutes."]}}